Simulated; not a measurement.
{"formula": "MnCoGe", "space_group": "P3m1", "property": "dilute substitutional solute", "of": {"solute": "Ga"}, "method": {"name": "r²SCAN supercell, relaxed in a fixed cell and corrected for its strain", "program": "dft", "known_error": "In pure non-magnetic metals, plain r²SCAN missed 22 measured heats of solution by 0.13 eV on average and up to 0.5, 32 changes of volume by 0.6 Å³ and up to 3.8, with transition metals' the worst, and 18 bindings with a vacancy by 0.07 eV and up to 0.2, and all three heats at saturation were 0.3 to 0.7 eV too high; no compound was checked; no magnet was checked in this functional."}, "notes": ["One atom of Ga took the place of one of Ge or Co or Mn in an antiferromagnetic supercell of 84 atoms that repeats every 10.7 Å, and the atoms were relaxed in the fixed cell. Each of six unlike sites was calculated.", "An element's sites are numbered in the order in which the structure lists them.", "The remaining notes are on the crystal's structure and ground state.", "r²SCAN puts the magnetic metals Cr, Fe and Co too low in energy beside many of their compounds, so one that has been made can seem unstable, most of all where that element is among its competing phases.", "r²SCAN can give a metal moments that are too large, or that the real one lacks, and can choose the wrong order.", "r²SCAN's large moments on Mn made several metals' volumes over 5% too large in our tests."], "caution": "The crystal's structure or ground state is in some doubt; see the notes after the results.", "values": {"replaces": "Ge", "site": ["Ge", "1c", "2/3", "1/3", 0.2599], "heat_of_solution_from_its_element_eV": -0.09, "chemical_potential_of_the_replaced_atom_for_that_heat_from_its_element_eV": 0.0, "heat_of_solution_at_saturation_eV": 0.07, "change_of_volume_Å3_per_solute_atom": 0.4}, "structure": {"cell": {"a": 4.05, "c": 5.414}, "sites": [["Mn", "1a", 0, 0, 0], ["Mn", "1a", 0, 0, 0.4982], ["Co", "1b", "1/3", "2/3", 0.218], ["Co", "1c", "2/3", "1/3", 0.7158], ["Ge", "1b", "1/3", "2/3", 0.7558], ["Ge", "1c", "2/3", "1/3", 0.2599]], "relaxed_in": "r²SCAN", "starting_structure": "a calculated one from the Materials Project"}, "ground_state": {"method": "r²SCAN", "program": "dft", "energy_above_hull_meV_per_atom": 66, "magnetic_order": "antiferromagnetic", "kind_of_order_is_decided_in_this_method": false}, "notes_on_the_results": {"notes": ["Its heat of solution on Ge2 is −0.09 eV, counted from α-Ga (space group Cmce), so dissolving it gives off heat. By these energies the host lies above a mixture of other phases, and so can't grow in equilibrium. The conditions that those would set stand in for its growth, with a chemical potential, counted from the element at 0 K, of 0.00 eV for Ge. The heat would be −0.07 eV on Ge1, 0.75 eV on Co2, 0.83 eV on Co1, 1.02 eV on Mn2 and 1.03 eV on Mn1. At saturation the heat on Ge2 is 0.07 eV, with chemical potentials, counted from the elements at 0 K, of −0.16 eV for Ga and 0.00 eV for Ge, in equilibrium with elemental Ge, solid Mn₅Ge₃ from the Materials Project and solid MnGa from the Materials Project. The higher the heat at saturation, the less dissolves. The host lies 57 meV per atom above its competing phases of other formulas, and is taken as level with them for the chemical potentials, which is a convention: setting them by the host and some of those phases could move a heat by many times that much.", "With the Ga on Ge2, relaxing moves the nearest atoms: 4 Co by 0.04 Å outwards; 6 Mn by 0.01 Å inwards. The Ga ends 0.05 Å off the site, and as nearest neighbours has 4 Co at 2.38 to 2.56 Å and 6 Mn at 2.68 to 2.71 Å. By the cell's stress and the host's bulk modulus, each atom of Ga would swell the crystal by 0.4 Å³, or 3% of a mean atom's volume. The Ga has next to no moment.", "On Ge1 the Ga would change the volume by −0.1 Å³, and has 5 Co at 2.38 to 2.85 Å and 6 Mn at 2.70 Å. On Co2 it would change the volume by +7.7 Å³, and has 4 Ge at 2.47 to 2.78 Å and 6 Mn at 2.65 to 2.82 Å. On Co1 it would change the volume by +8.9 Å³, and has 4 Ge at 2.50 to 2.59 Å and 6 Mn at 2.62 to 2.88 Å. On Mn2 it would change the volume by +0.8 Å³, and has 6 Co at 2.54 to 2.78 Å, 2 Mn at 2.66 to 2.70 Å and 6 Ge at 2.75 to 2.79 Å.", "No site between the atoms was calculated. Each cell was relaxed again after the Ga had been pushed 0.3 Å off its place, so that no symmetry could hold it. That gained no more than 0.02 eV. A lower form may still have been missed. Zero-point motion and the entropy of vibrations are left out.", "The remaining notes are on the crystal's structure and ground state.", "The crystal's structure is within 0.1 Å of space group P6_3mc.", "The crystal's relaxation began in space group P6_3/mmc with 6 atoms in the primitive cell, and didn't keep that symmetry.", "The crystal lies 66 meV per atom above another structure of this formula, one built by analogy with a form of MnRhGe, in space group Ima2.", "Another structure of this formula, one from the Materials Project in space group Pnma, lies 45 meV per atom below the crystal.", "The magnetic order is undecided, since the lowest states are too close to rank with confidence.", "Against the structure on which the magnetic orders were first compared, the lowest one's relaxation strains the crystal by up to 1.4% and shifts atoms by up to 0.14 Å."]}, "run_times": {"this_property": ["Choice of a supercell: 3 s on 16 vCPUs (AMD EPYC).", "r²SCAN single point, 3 runs (12 atoms, 1,260 k-points, spin-polarised): 2.2 to 2.6 min each on 16 vCPUs (AMD EPYC), summing to 7.3 min.", "r²SCAN single point, 6 runs (84 atoms, 180 k-points, spin-polarised): 16 to 30 min each on 32 vCPUs (Intel Xeon), summing to 2.1 h.", "r²SCAN relaxation in a fixed cell, 18 runs (84 atoms, 18 k-points, spin-polarised): from 4.2 min (4 steps) to 8.3 min (7 steps) on 16 vCPUs (AMD EPYC), summing to 1.7 h.", "Together these used 98 vCPU-hours.", "Its runs, timed or not, include those on the perfect crystal, but not any shared ones behind its elements' energies and its competing phases."]}}